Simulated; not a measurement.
{"formula": "TlTbTe2", "space_group": "R-3m", "property": "relaxed structure and formation energy", "method": {"name": "r²SCAN+rVV10", "program": "our DFT code", "known_error": "On compounds with a large volume per atom in our tests, it missed measured formation enthalpies by 0.06 eV per atom and volumes by 1.7% on average. Its competing phases and elements may have used one too. Put on one zero, their energies agreed within 0.13 meV per atom in nine of ten, but about one magnetic run in fifty ended in another state."}, "notes": ["A learned potential took the relaxation's first steps, and DFT finished it. No distortion of lower symmetry was looked for, except any that an order of spins or orbitals brings, so the crystal may be unstable against one.", "The values with spin–orbit coupling rest on a further run, with no atom moved. All the others leave it out. In our tests on six compounds, our DFT code and VASP differed by 0.01 eV per atom on average in the coupling's effect on the formation energy.", "The hull is built from a list of measured and predicted phases of these elements, in the same method. Most of those were relaxed by a learned potential and then loosely by DFT, which in a few left the potential's cell as it was.", "Our list of phases has no other structure of this formula, so none was compared.", "Tb is calculated as trivalent, with its 4f electrons held in the core, so their moment and levels are left out. Its PAW file is pslibrary's, regenerated with an added f projector that was set by agreement with VASP.", "Without spin–orbit coupling, a narrow gap in r²SCAN+rVV10 of a compound of Sb, Te, Hg or Tl can be too wide as well as too narrow.", "With spin–orbit coupling a gap in r²SCAN+rVV10 is usually too narrow, so it needn't be nearer the real one than the gap without.", "Its values with spin–orbit coupling are our DFT code's without it, plus the changes that VASP finds in r²SCAN, since our DFT code can't add it with our PAW files that hold 4f electrons in the core."], "structure": {"cell": {"a": 4.416, "c": 24.267}, "sites": [["Tl", "3a", 0, 0, 0], ["Tb", "3b", 0, 0, 0.5], ["Te", "6c", 0, 0, 0.2388]], "relaxed_in": "r²SCAN+rVV10", "before_relaxation": {"source": "a calculated one from the Materials Project", "space_group": "R-3m", "cell": {"a": 4.464, "c": 24.403}, "sites": [["Tl", "3a", 0, 0, 0], ["Tb", "3b", 0, 0, 0.5], ["Te", "6c", 0, 0, 0.2381]]}}, "values": {"formation_energy_eV_per_atom": -1.24, "energy_above_hull_meV_per_atom": 0, "band_gap_eV": 0.72, "gap_is_direct": false, "least_direct_gap_eV": 1.57, "density_g_per_cm3": 7.52, "volume_Å3_per_atom": 34.15, "magnetic_order_without_4f_moments": "none", "formation_energy_with_spin_orbit_eV_per_atom": -1.201, "band_gap_with_spin_orbit_eV": 0.6, "least_direct_gap_with_spin_orbit_eV": 1.38, "dimensions_of_bonding": 3, "is_polar": false, "nearest_neighbours_Å": {"Tb–Te": 3.09, "Tl–Te": 3.43}, "neighbours": {"Tl": "6 Te at 3.43 Å [TlTe₆ octahedron, angles 80 to 100°]", "Tb": "6 Te at 3.09 Å [TbTe₆ octahedron]", "Te": "3 Tb at 3.09 Å and 3 Tl at 3.43 Å"}, "lowest_mixture_of_other_formulas": [{"formula": "Tb2Te3", "space_group": "Fddd", "share_of_atoms": 0.556, "formation_energy_eV_per_atom": -1.677, "structure_is_from": "the Materials Project"}, {"formula": "Tl9TbTe6", "space_group": "I4/m", "share_of_atoms": 0.444, "formation_energy_eV_per_atom": -0.572, "structure_is_by_analogy": true}], "energy_above_that_mixture_meV_per_atom": -53}, "measured": ["Measured: density 7.31 g/cm³ (α-NaFeO2 type, X-ray density)."], "notes_on_the_results": {"notes": ["The formation energy is relative to hcp Tl, hcp Tb (with weak ferromagnetic 5d moments in r²SCAN+rVV10; another order or stacking of that metal may lie slightly lower) and trigonal Te.", "The relaxed crystal is itself among the listed phases, one from the Materials Project, and the Materials Project or the COD lists a sample in its space group.", "Formation energies here have false steps from one lanthanide to the next. The energy above the hull mostly cancels these steps. These calculations overstate the lanthanides' contraction. In our r²SCAN tests against measured cells, insulators' volumes were typically 2% too large with Pr or Nd and 1 to 2% too small with Dy to Tm, against 0.5% too large with Y, La or Lu.", "No moments survive from a start with parallel spins.", "The band gap is indirect, from the zone-boundary point k = (0, 0, 1.5) to the zone-boundary point k = (0, 0.5, 1). The least direct gap lies at the zone-boundary point k = (0, 0, 1.5). Here k is in the reciprocal axes of the conventional cell.", "In VASP's r²SCAN, the gap with spin–orbit coupling is 0.65 eV, against 0.77 eV without it. Its band edges weren't searched for again with spin–orbit coupling, so its gap with that may be too wide."]}, "run_times": {"relaxation_and_ground_state": ["The learned potential PET-OMat, first guess at the structure, which DFT may not use (4 atoms): 7 s on 4 vCPUs (AMD EPYC).", "Our DFT code, r²SCAN+rVV10 single point (4 atoms, 64 k-points, spin-polarised): 13 s on 4 vCPUs (Intel Xeon).", "Our DFT code, r²SCAN+rVV10 relaxation, 2 runs (4 atoms, 5 steps): 12 s (64 k-points) and 13 s (338 k-points) on 4 vCPUs.", "Our DFT code, r²SCAN+rVV10 single point with band energies, 2 runs (4 atoms, 196 k-points): 6 s (bands at 8 k-points) and 11 s (bands at 99 k-points) on 4 vCPUs (AMD EPYC)."]}}